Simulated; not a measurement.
{"formula": "GdAg3Te3", "space_group": "R-3", "property": "magnetic ground state among collinear orders", "method": {"name": "r²SCAN+rVV10", "program": "dft", "known_error": "On compounds whose moments are Gd's in our tests, it told rightly whether a magnet has a net moment or is an antiferromagnet in 74 of 88, and gave a net moment to 14 of the 68 antiferromagnets. Its competing phases and elements may have used any of our builds. Put on one zero, their energies agreed within 0.13 meV per atom in nine of ten, but about one magnetic run in fifty ended in another state."}, "notes": ["The moments are spins alone, and a site's is that within a sphere whose radius is about 0.4 of its atom's shortest bond.", "The values with spin–orbit coupling rest on a further run, with no atom moved and the spins started along c. All the others leave it out.", "The gap in r²SCAN+rVV10 is typically 20 to 30% too narrow, by our tests.", "With spin–orbit coupling a gap in r²SCAN+rVV10 is usually too narrow, so it needn't be nearer the real one than the gap without."], "caution": "Some of these results are doubtful; see the notes after them.", "values": {"magnetic_order": "antiferromagnetic", "kind_of_order_is_decided_in_this_method": true, "net_moment_μB_per_formula_unit": 0.0, "site_moments_μB": {"Gd": [7.02, -7.02]}, "with_spin_orbit": {"sizes_of_spin_moments_μB": {"Gd": 6.99}}, "without_it_on_the_same_k_points": {"sizes_of_spin_moments_μB": {"Gd": 7.02}}, "list_of_orders": [{"order": "the ground state's order (spins opposed in all of the Gd–Gd pairs at 4.48 Å and all at 7.34 Å)", "energy_meV_per_magnetic_atom": -2.4}, {"order": "spins opposed in all of the Gd–Gd pairs at 4.48 Å and none at 7.34 Å", "energy_meV_per_magnetic_atom": -1.9}, {"order": "spins opposed in 2/3 of the Gd–Gd pairs at 4.48 Å and none at 7.34 Å", "energy_meV_per_magnetic_atom": -1.6}, {"order": "spins opposed in 2/3 of the Gd–Gd pairs at 4.48 Å and all at 7.34 Å", "energy_meV_per_magnetic_atom": -1.5}, {"order": "parallel spins", "energy_meV_per_magnetic_atom": 0}]}, "structure": {"cell": {"a": 7.754, "c": 21.988}, "sites": [["Ag", "18f", 0.0027, 0.3617, 0.3703], ["Gd", "6c", 0, 0, 0.1668], ["Te", "18f", 0.0005, 0.6833, 0.4258]], "relaxed_in": "r²SCAN+rVV10", "starting_structure": "a calculated one, made by putting other elements into a structure from the Materials Project or the Crystallography Open Database and relaxing it with the learned potential PET-OMat"}, "ground_state": {"method": "r²SCAN+rVV10", "program": "dft", "energy_above_hull_meV_per_atom": 1}, "notes_on_the_results": {"notes": ["By their coarse meshes of k-points, the list's energies can be several meV off.", "Spins are opposed in all of the Gd–Gd pairs at 4.48 Å. The spins form alternating (101) layers, 2.1 to 4.3 Å apart.", "This is the lowest state found from eight collinear starts. The list's distances and energies, per Gd, are from rougher runs with fewer k-points, on the structure relaxed from parallel spins. With the full k-points, and relaxed only where that promised a gain, this state lies 2.1 meV per Gd below parallel spins. Relaxing this order promised next to no gain, so its structure is the one to which the parallel start relaxed. The list leaves out further states, from −1.2 up."]}}